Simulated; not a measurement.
{"material": "amorphous SiO₂/largely crystalline HfO₂ with an oxide layer of 50% Lu and 50% Sr", "family": "dipole layers between amorphous silica and largely crystalline hafnia", "design": {"dopant": "Sr", "codopant": "Lu", "share": 50}, "added_cations_1e14_per_cm2": {"Lu": 3.63, "Sr": 3.63}, "method": "Learned potentials made this structure. NEP89 quenched the two films, and PET-MAD relaxed them, and then, with every mass set to 25 u, melted the middle of the stack at 5000 K, held it at 3200 K for 4.5 ps, cooled it to 1400 K in 9 ps and then to 100 K, and relaxed it. r²SCAN at 500 eV (PAW, Γ point, dipole correction) then relaxed it for up to 12 steps, towards 0.12 eV/Å. Atoms tagged 0 stayed where the potentials put them, and those tagged 2 moved as one body. The undoped stacks' and crystalline oxides' values were calculated beforehand in the DFT code, with the same PAW files. A threshold shift is the vacuum step of a blank, which is the same stack with a layer of HfO₂, less this stack's.", "check_against_measurements": "This method missed its check: for six elements, differences between mean shifts were 0.32 V off, where 0.25 was allowed and predicting no change gives 0.44. That supports a large change's direction, and not its size. The other quantities are unchecked. No measured shift was compared for Lu. Measured with Sr alone, in other stacks: the most negative of five caps of unknown dose (Kirsch et al., Applied Physics Letters, 2008), whose shifts were 0.25 to 0.6 V in size (Sivasubramani et al., VLSI Symposium 2007).", "limits": "There is no silicon channel, gate metal or fixed charge, and the layer was put at the interface by hand. The potentials have no explicit long-range electrostatics. PET-MAD's energies favour large dipoles more than r²SCAN's do, so it probably exaggerates differences between layers. The slab's free faces can set its gap. The melt's height is fixed by an assumed volume for each oxide, which the added thickness mostly repeats.", "note": "This is one small glass. Its step scatters from glass to glass by 0.6 to 1.2 V, depending on the layer, so only the mean of many is a prediction. A state's shares are as the DFT code divides it among the atoms, and another division would give other shares.", "zero_of_the_shifts": "The blank only adds HfO₂ to HfO₂, which should shift nothing, yet its vacuum step lies 0.26 ± 0.05 V from that of the stack with no layer, for an unknown cause. So the zero of these shifts is unsure by about that much, and those from the blank were mostly more negative than the measured ones.", "threshold_shift_of_all_cells_V": {"mean": -0.801, "standard_error": 0.08, "cells": 128, "mean_from_the_stack_with_no_layer": -0.537}, "r2SCAN": {"vacuum_step_hafnia_less_silica_eV": -1.069, "slab_gap_eV": 4.196, "highest_filled_state_shares": {"O": 0.86, "Si": 0.02, "Hf": 0.01, "Lu": 0.09, "Sr": 0.02}, "lowest_empty_state_shares": {"O": 0.39, "Si": 0.0, "Hf": 0.61, "Lu": 0.0, "Sr": 0.0}, "threshold_shift_V": -0.557, "largest_force_left_eV_per_angstrom": 0.572, "dopants": {"Lu": {"effective_coordination_number": 5.17, "oxygen_bond_angstrom": 2.205, "share_of_its_oxygens_on_Si": 0.65, "share_of_its_oxygens_on_Hf": 0.47}, "Sr": {"effective_coordination_number": 4.65, "oxygen_bond_angstrom": 2.514, "share_of_its_oxygens_on_Si": 0.65, "share_of_its_oxygens_on_Hf": 0.47}}, "Si_O_Si_bridges": 41, "oxygens_on_one_Si": 14, "O_O_bonds": 0}, "structure_from_the_learned_potentials": {"cell_angstrom": [10.5, 10.5, 29.0], "elements": "O Si O O O O O O O O O O O Si Si Si O O Si Si O O O O Si Si O Si Si O Si O Si O O O O Si O Si Si O O O Si O O O O O Si O O O O O O O Si O Si O Si O O Si Si Si Si O O O O Hf O O O Hf O O O Hf O O Hf O O Hf Hf O O Hf O O O O Hf O O O O Hf Hf O Hf O Hf Hf O Hf O O O Hf O O Hf O O Hf O O O Hf Hf O Hf O O O O Hf Hf O O Hf O O O O O Hf O O Lu Lu Sr Lu O O Sr O Sr O O O Sr Lu O O O O", "tags": "100110001110111100110010000011100110110001111101011010011110000111001100121121222111221122211111122121222221211212221121221121112212211221112221111111111111111111", "positions_angstrom": [[6.17, 9.336, 13.66], [8.002, 7.991, 6.12], [7.133, 3.147, 7.491], [7.8, 6.708, 9.66], [0.097, 3.214, 10.45], [8.863, 3.274, 5.583], [6.727, 7.056, 5.733], [1.797, 2.548, 8.57], [4.725, 8.844, 15.858], [9.142, 6.98, 12.553], [2.277, 6.683, 10.813], [3.029, 1.208, 6.656], [6.811, 0.891, 12.328], [3.676, 1.693, 11.841], [10.004, 8.335, 12.914], [9.27, 3.612, 15.508], [7.755, 9.486, 5.458], [6.931, 1.698, 5.234], [5.136, 4.308, 11.525], [2.442, 8.053, 11.726], [6.109, 5.636, 7.866], [7.339, 0.576, 7.594], [0.464, 0.552, 9.785], [2.779, 5.827, 8.471], [5.842, 5.8, 6.279], [6.678, 1.872, 8.361], [9.803, 2.257, 8.039], [6.895, 0.259, 6.035], [3.997, 9.988, 9.926], [5.476, 5.042, 12.95], [6.09, 8.494, 15.08], [10.271, 7.116, 8.251], [10.006, 3.238, 6.72], [8.763, 1.022, 10.743], [4.942, 2.751, 11.737], [5.298, 10.439, 6.038], [4.908, 6.872, 9.753], [7.59, 1.936, 11.336], [10.113, 4.796, 7.166], [2.876, 5.554, 6.872], [8.895, 7.682, 8.909], [6.821, 2.191, 9.913], [7.894, 3.32, 12.112], [2.438, 2.421, 12.507], [5.644, 10.277, 12.429], [9.634, 8.72, 14.448], [8.03, 8.326, 7.704], [3.758, 4.755, 10.767], [1.516, 6.285, 6.286], [4.247, 0.52, 12.853], [9.765, 10.296, 10.589], [4.183, 9.732, 8.203], [3.559, 1.006, 10.358], [0.881, 2.665, 6.071], [4.234, 6.1, 6.148], [7.34, 8.79, 16.146], [3.664, 7.914, 12.733], [2.764, 9.092, 10.514], [3.465, 6.104, 9.877], [3.01, 3.944, 6.678], [10.464, 6.344, 6.827], [6.355, 4.455, 5.463], [4.367, 0.51, 7.241], [9.884, 9.745, 12.108], [9.306, 8.92, 9.843], [6.317, 6.073, 9.397], [2.219, 2.569, 6.99], [7.271, 3.165, 5.878], [0.373, 2.164, 9.312], [5.335, 9.68, 10.893], [9.401, 7.14, 5.821], [5.075, 1.674, 8.144], [7.53, 9.872, 19.771], [9.181, 9.98, 23.338], [2.263, 6.965, 18.156], [0.476, 9.868, 19.831], [5.681, 8.516, 21.945], [9.097, 5.767, 19.633], [2.181, 0.739, 21.758], [2.182, 3.264, 21.947], [7.432, 0.773, 23.714], [7.33, 8.375, 18.392], [2.262, 5.16, 14.229], [8.61, 6.823, 17.884], [7.43, 7.397, 22.235], [3.929, 6.024, 23.706], [5.36, 9.408, 18.566], [3.975, 3.043, 18.13], [2.182, 9.981, 23.34], [3.932, 8.832, 23.766], [9.179, 0.733, 21.755], [5.808, 0.538, 19.634], [7.489, 1.863, 20.081], [7.38, 4.614, 19.959], [2.083, 1.849, 18.008], [7.403, 7.181, 20.104], [7.474, 3.132, 18.443], [3.931, 0.774, 23.71], [2.181, 8.514, 21.947], [2.457, 9.466, 18.273], [5.682, 5.99, 21.753], [2.32, 5.661, 19.695], [3.931, 2.149, 22.239], [9.181, 3.259, 21.95], [5.681, 4.733, 23.335], [7.428, 3.583, 23.765], [3.93, 7.4, 22.236], [0.426, 3.247, 18.428], [7.43, 8.831, 23.762], [4.043, 8.043, 17.614], [3.931, 1.499, 19.972], [0.432, 3.58, 23.765], [5.765, 4.278, 18.08], [5.682, 9.982, 23.338], [9.183, 8.51, 21.947], [0.428, 6.022, 23.715], [9.264, 0.419, 19.579], [3.96, 4.446, 19.788], [9.184, 5.983, 21.754], [2.096, 0.575, 19.556], [2.175, 5.988, 21.756], [3.932, 3.583, 23.764], [0.488, 4.662, 19.898], [0.641, 8.359, 18.351], [0.431, 7.394, 22.24], [0.385, 7.336, 16.518], [5.646, 5.714, 19.641], [3.763, 6.502, 16.152], [0.432, 8.83, 23.766], [7.43, 6.024, 23.706], [5.781, 1.781, 18.094], [2.181, 4.732, 23.338], [7.43, 2.146, 22.24], [0.289, 7.188, 19.956], [2.175, 4.363, 18.02], [0.432, 2.145, 22.239], [5.681, 3.266, 21.944], [9.303, 9.408, 17.97], [5.767, 6.969, 18.002], [0.463, 1.898, 20.071], [5.684, 0.74, 21.758], [9.181, 4.731, 23.338], [0.429, 0.771, 23.71], [9.159, 4.251, 18.325], [7.796, 5.322, 12.729], [8.953, 7.141, 15.729], [2.02, 2.634, 14.882], [1.782, 5.712, 16.306], [3.974, 7.048, 20.086], [1.094, 8.02, 12.612], [5.901, 4.66, 15.795], [9.279, 1.711, 18.045], [8.824, 0.358, 15.699], [7.87, 3.202, 16.308], [3.956, 3.267, 16.214], [9.816, 2.351, 14.676], [1.291, 4.487, 11.879], [4.0, 6.394, 14.041], [6.309, 6.915, 14.673], [6.344, 4.905, 10.561], [0.182, 4.01, 16.342], [8.744, 5.031, 14.722]]}, "structure_after_r2SCAN": {"cell_angstrom": [10.5, 10.5, 29.0], "elements": "O Si O O O O O O O O O O O Si Si Si O O Si Si O O O O Si Si O Si Si O Si O Si O O O O Si O Si Si O O O Si O O O O O Si O O O O O O O Si O Si O Si O O Si Si Si Si O O O O Hf O O O Hf O O O Hf O O Hf O O Hf Hf O O Hf O O O O Hf O O O O Hf Hf O Hf O Hf Hf O Hf O O O Hf O O Hf O O Hf O O O Hf Hf O Hf O O O O Hf Hf O O Hf O O O O O Hf O O Lu Lu Sr Lu O O Sr O Sr O O O Sr Lu O O O O", "tags": "100110001110111100110010000011100110110001111101011010011110000111001100121121222111221122211111122121222221211212221121221121112212211221112221111111111111111111", "positions_angstrom": [[6.539, 9.041, 13.456], [8.002, 7.991, 6.12], [7.133, 3.147, 7.491], [7.848, 6.659, 9.686], [-0.03, 3.165, 10.42], [8.863, 3.274, 5.583], [6.727, 7.056, 5.733], [1.797, 2.548, 8.57], [5.088, 7.738, 15.265], [9.708, 6.718, 12.363], [2.552, 6.391, 10.966], [3.029, 1.208, 6.656], [6.833, 0.689, 12.366], [3.784, 1.454, 11.813], [10.472, 8.115, 12.771], [9.698, 2.924, 14.752], [7.755, 9.486, 5.458], [6.931, 1.698, 5.234], [5.283, 4.044, 11.321], [2.829, 7.858, 11.683], [6.109, 5.636, 7.866], [7.339, 0.576, 7.594], [0.491, 0.533, 9.704], [2.779, 5.827, 8.471], [5.842, 5.8, 6.279], [6.678, 1.872, 8.361], [9.803, 2.257, 8.039], [6.895, 0.259, 6.035], [4.095, 9.836, 9.867], [5.583, 4.858, 12.68], [6.58, 7.881, 14.639], [10.271, 7.116, 8.251], [10.006, 3.238, 6.72], [8.858, 0.835, 10.941], [5.034, 2.528, 11.768], [5.298, 10.439, 6.038], [5.002, 6.686, 9.842], [7.629, 1.733, 11.375], [10.113, 4.796, 7.166], [2.876, 5.554, 6.872], [8.895, 7.682, 8.909], [6.921, 2.013, 9.923], [7.792, 3.089, 12.206], [2.504, 2.079, 12.472], [5.746, 9.957, 12.33], [10.005, 8.438, 14.274], [8.03, 8.326, 7.704], [3.956, 4.375, 10.417], [1.516, 6.285, 6.286], [4.344, 0.208, 12.788], [9.909, 10.209, 10.582], [4.183, 9.732, 8.203], [3.633, 0.826, 10.324], [0.881, 2.665, 6.071], [4.234, 6.1, 6.148], [7.683, 8.202, 15.779], [4.17, 7.869, 12.525], [2.924, 8.838, 10.387], [3.581, 5.855, 9.848], [3.01, 3.944, 6.678], [10.464, 6.344, 6.827], [6.355, 4.455, 5.463], [4.367, 0.51, 7.241], [10.303, 9.532, 11.984], [9.269, 8.916, 9.84], [6.4, 5.954, 9.396], [2.219, 2.569, 6.99], [7.271, 3.165, 5.878], [0.368, 2.148, 9.291], [5.491, 9.543, 10.742], [9.401, 7.14, 5.821], [5.075, 1.674, 8.144], [7.91, 8.984, 19.181], [9.593, 9.032, 22.621], [2.572, 5.976, 17.6], [0.897, 8.972, 19.187], [6.093, 7.569, 21.228], [9.518, 4.85, 18.922], [2.593, -0.208, 21.041], [2.594, 2.317, 21.23], [7.844, -0.174, 22.997], [7.745, 7.491, 17.826], [2.553, 5.172, 13.709], [9.08, 5.959, 17.234], [7.842, 6.45, 21.518], [4.341, 5.076, 22.989], [5.736, 8.477, 17.97], [4.402, 2.092, 17.405], [2.594, 9.034, 22.623], [4.344, 7.884, 23.049], [9.591, -0.214, 21.038], [6.226, -0.354, 18.909], [7.89, 0.976, 19.34], [7.775, 3.652, 19.18], [2.333, 0.79, 17.219], [7.844, 6.207, 19.449], [7.874, 2.243, 17.651], [4.343, -0.174, 22.993], [2.593, 7.567, 21.23], [2.888, 8.487, 17.657], [6.094, 5.043, 21.036], [2.732, 4.605, 19.03], [4.343, 1.201, 21.522], [9.593, 2.312, 21.233], [6.093, 3.785, 22.618], [7.84, 2.636, 23.048], [4.342, 6.452, 21.52], [0.786, 2.288, 17.723], [7.842, 7.884, 23.045], [4.444, 6.981, 17.197], [4.333, 0.616, 19.185], [0.844, 2.633, 23.048], [6.107, 3.325, 17.225], [6.094, 9.035, 22.621], [9.595, 7.563, 21.23], [0.84, 5.074, 22.998], [9.65, -0.491, 18.865], [4.427, 3.476, 19.119], [9.596, 5.036, 21.037], [2.493, -0.37, 18.83], [2.587, 5.04, 21.039], [4.344, 2.635, 23.048], [0.882, 3.716, 19.188], [1.034, 7.438, 17.758], [0.843, 6.447, 21.523], [0.867, 6.564, 15.878], [6.089, 4.726, 18.901], [4.271, 5.365, 15.847], [0.844, 7.883, 23.049], [7.842, 5.077, 22.989], [6.26, 0.807, 17.283], [2.593, 3.784, 22.621], [7.842, 1.199, 21.523], [0.641, 6.259, 19.331], [2.614, 3.305, 17.388], [0.844, 1.198, 21.522], [6.093, 2.318, 21.227], [9.7, 8.44, 17.466], [6.276, 6.061, 17.394], [0.846, 0.978, 19.358], [6.096, -0.208, 21.041], [9.593, 3.784, 22.622], [0.841, -0.176, 22.993], [9.575, 3.349, 17.587], [8.087, 5.194, 12.389], [9.416, 6.554, 15.169], [2.114, 1.071, 14.573], [2.142, 4.82, 15.73], [4.406, 6.106, 19.306], [1.595, 7.988, 12.697], [6.026, 3.304, 14.695], [9.615, 0.804, 17.287], [8.704, -0.072, 14.765], [8.265, 2.484, 15.498], [4.184, 2.088, 15.483], [10.123, 1.669, 13.853], [1.317, 4.15, 11.982], [4.308, 6.194, 13.834], [7.158, 6.484, 13.986], [6.534, 4.659, 10.39], [0.631, 3.091, 15.635], [9.413, 4.442, 14.074]]}, "run_times": ["melt and quench of 2 cells with the learned potential PET-MAD, 64 runs (162 atoms): 1,963 to 6,374 s each on 4 vCPUs (AMD EPYC, Intel Xeon).", "r²SCAN relaxation, 128 runs (162 atoms): 132 to 959 s each on 16 vCPUs (AMD EPYC, Intel Xeon).", "HSE06 single point, 4 runs (162 atoms): 443 to 1,154 s each on 16 vCPUs (AMD EPYC, Intel Xeon)."]}